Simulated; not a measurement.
{"formula": "SmBiW2O9", "space_group": "Pnma", "property": "an insulator's optical gap, which is its quasiparticle gap less the exciton's binding", "method": {"name": "G₀W₀ with the Bethe–Salpeter equation, starting from the crystal as relaxed in r²SCAN", "program": "dft", "as_run": ["Optical gap by G₀W₀ and the Bethe–Salpeter equation, in the DFT code, from r²SCAN's states on its structure from r²SCAN. Spin–orbit coupling, phonons and the ions' screening are left out."], "by_quantity": ["optical gap: G₀W₀ and the Bethe–Salpeter equation, for the lowest exciton, which may be dark or indirect"], "in_general": "The lowest singlet exciton's binding energy is taken off G₀W₀'s gap from r²SCAN, which copper can make 1 eV too low. Spin–orbit coupling, phonons and the ions' screening are left out. The result missed 45 measured optical gaps above 3 eV by 0.4 eV on average, against HSE06's 0.8. It was 0.3 eV too high in d⁰ and f⁰ oxides under 5 eV, probably partly because our basis is incomplete, and averaged 0.3 too low above 5 eV. The DFT code calculates the quasiparticle levels and solves the equation. Our own scripts extrapolate both in k-points and basis, subtract the binding from the gap, and use the Wannier–Mott formula for an exciton that is too wide.", "caveats": ["No parameter was fitted to measurement, but r²SCAN is G₀W₀'s usual start here because it came nearest to measured gaps in tests, which may have included this crystal.", "Our PAW files hold the 4f electrons of Sm in the core, as those of a trivalent ion, so its 4f moments and levels are left out unless a method treats that shell by name."]}, "notes": ["Optical gap by G₀W₀ and the Bethe–Salpeter equation, in the DFT code, from r²SCAN's states on its structure from r²SCAN. Spin–orbit coupling, phonons and the ions' screening are left out."], "structure": {"cell": {"a": 32.444, "b": 5.67, "c": 4.005}, "sites": [["Sm", "4c", 0.167, 0.25, 0.2313], ["Bi", "4c", 0.0273, 0.25, 0.8032], ["W", "4c", 0.2938, 0.25, 0.2962], ["W", "4c", 0.422, 0.25, 0.7955], ["O", "4c", 0.24, 0.25, 0.2226], ["O", "4c", 0.2978, 0.25, 0.7402], ["O", "4c", 0.4277, 0.25, 0.2397], ["O", "8d", 0.0284, 0.5228, 0.2332], ["O", "8d", 0.1114, 0.5041, 0.2325], ["O", "8d", 0.1789, 0.0237, 0.7271]], "relaxed_in": "r²SCAN", "starting_structure": "a measured one from the Crystallography Open Database"}, "values": {"optical_gap_by_G₀W₀_and_the_Bethe–Salpeter_equation_in_eV": 4.15, "energy_of_the_lowest_direct_exciton_by_G₀W₀_and_the_Bethe–Salpeter_equation_in_eV": 4.26, "excess_of_the_least_direct_gap_over_the_band_gap_by_G₀W₀_before_the_exciton_in_eV": 0.11, "binding_energy_of_the_exciton_that_the_optical_gap_counts_in_eV": 0.62, "band_gap_by_G₀W₀_before_the_exciton_in_eV": 4.77, "is_found_to_have_a_dark_or_weak_lowest_exciton_with_no_bright_line_within_0.4_eV_(counted_as_no_if_its_brightness_isn't_calculated)": false}, "notes_on_the_results": {"notes": ["Band gap by G₀W₀: 4.77 eV, indirect, from a point near k = (0.35, 0.35, 0.5) to a point near k = (0, 0, 0.39). The least direct gap is 4.88 eV, at a point near k = (0, 0, 0.44). In r²SCAN the conduction-band bottom lies elsewhere, at Γ. G₀W₀ puts the band there 0.33 eV above its own bottom. Here k is in the reciprocal axes of the conventional cell.", "G₀W₀ changes the order of r²SCAN's bands near the gap, so the lowest exciton isn't the one that r²SCAN's bands give, which is bound by 0.74 eV. On G₀W₀'s own levels, with an electronic permittivity of 4.08 in the random-phase approximation, the equation binds the lowest one by 0.62 eV below the least direct gap. That is from one coarse k-mesh, which tends to bind too strongly, and the exciton's brightness isn't known.", "Optical gap: 4.15 eV, with a numerical error of about 0.24 eV. The binding energy is taken off the band gap, which lies a little under the least direct one.", "The 4f electrons of Sm are held in the core, so this is the gap between the other bands, and any 4f level inside it is missed. There is no harder PAW file with that core, so every run has the usual one for Sm. Spin–orbit coupling on Bi and W can narrow the gap by tenths of an eV or more where their p or d states form a band edge, above all a degenerate one, and any change that the coupling has been found to make in this crystal's gap by another method is a guide to how much."], "on_the_method": {"caveats": ["On G₀W₀'s own levels, with an electronic permittivity of 4.08 in the random-phase approximation, the equation binds the lowest one by 0.62 eV below the least direct gap. That is from one coarse k-mesh, which tends to bind too strongly, and the exciton's brightness isn't known."], "uncertainty_of_the_calculation": {"optical gap": "0.24 eV"}}}, "run_times": {"this_calculation": ["G₀W₀@r²SCAN quasiparticle energies with their ground state, 3 runs (52 atoms): from 36 s (2 k-points, 1,889 bands, 100 eV screening cutoff) to 6.0 min (6 k-points, 1,889 bands, 100 eV screening cutoff) on 16 vCPUs, summing to 7.5 min.", "G₀W₀@r²SCAN quasiparticle energies with their ground state, 3 runs (52 atoms): from 2.6 min (2 k-points, 3,834 bands, 165 eV screening cutoff) to 14 min (2 k-points, 7,302 bands, 260 eV screening cutoff) on 60 vCPUs (AMD EPYC), summing to 19 min.", "r²SCAN single point with band energies, 4 runs (52 atoms): from 12 s (20 k-points, bands at 6 k-points) to 51 s (56 k-points, bands at 53 k-points) on 16 vCPUs (AMD EPYC), summing to 1.8 min.", "r²SCAN DFPT permittivity and Born charges with their ground state (52 atoms, 24 k-points, 64-point k-mesh for the field's response in a reduced basis): 9.9 min on 16 vCPUs (AMD EPYC).", "BSE@r²SCAN singlet and triplet excitons with their ground state and RPA screening, 2 runs (52 atoms, 18 k-points, 52 valence and 12 conduction bands, 592 empty bands in the screening, 50 eV screening cutoff): 6.2 to 7.9 min each on 16 vCPUs (AMD EPYC).", "BSE@r²SCAN singlet and triplet excitons with their ground state and RPA screening, 2 runs (52 atoms): 32 min (18 k-points, 67 valence and 37 conduction bands, 1,931 empty bands in the screening, 110 eV screening cutoff) and 39 min (36 k-points, 52 valence and 12 conduction bands, 592 empty bands in the screening, 50 eV screening cutoff) on 32 vCPUs.", "BSE@G₀W₀@r²SCAN singlet exciton with its quasiparticle energies and ground state (52 atoms, 18 k-points, 52 valence and 12 conduction bands, 1,673 empty bands in the screening, 100 eV screening cutoff): 2.9 h on 16 vCPUs (AMD EPYC).", "Together these used 112 vCPU-hours."]}}